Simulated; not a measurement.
{"formula": "K2SrUSe4", "space_group": "P2/m", "property": "band gap", "method": {"name": "HSE06, without phonons or spin–orbit coupling", "program": "dft", "known_error": "We have no test on such magnets, and in our tests on four magnetic dioxides of actinides HSE06 missed the measured gap by 0.3 eV on average."}, "notes": ["The least direct gap is taken within one spin.", "HSE06 with spin–orbit coupling isn't set up here for magnets.", "Spin–orbit coupling, which is left out, splits a partly filled f shell, and may change this gap markedly.", "Coordinates of k are in the reciprocal axes of the conventional cell.", "The remaining notes are on the crystal's structure and ground state.", "A partly filled 5f shell has several states in r²SCAN, and a calculation can end in one that is up to 0.1 eV per atom above the lowest, with another gap and another ranking of the magnetic orders.", "The ground state's moments on uranium are the spins alone, without the orbital moments that spin–orbit coupling brings. The real moments on uranium, and their order, may be quite different, or they may vanish.", "r²SCAN puts the filled 5f levels of uranium too high and the empty ones too low, so the real gap may be much wider than r²SCAN's.", "r²SCAN+rVV10 can choose the wrong magnetic order, or give one to a crystal that really has none."], "caution": "Some of these results are doubtful; see the notes after them.", "structure": {"cell": {"a": 7.543, "b": 4.353, "c": 7.911, "beta": 108.2}, "sites": [["K", "1a", 0, 0, 0], ["K", "1e", 0.5, 0.5, 0], ["Sr", "1f", 0, 0.5, 0.5], ["U", "1g", 0.5, 0, 0.5], ["Se", "2m", 0.2641, 0, 0.7129], ["Se", "2n", 0.2804, 0.5, 0.2899]], "relaxed_in": "r²SCAN+rVV10", "starting_structure": "a calculated one from the Alexandria database"}, "values": {"band_gap_eV": 2.3, "gap_type": "indirect", "valence_top_at": "Γ", "conduction_bottom_at": "zone-boundary point k = (0, 0.5, 0.5)", "least_direct_gap_eV": 2.62, "least_direct_gap_at": "Γ", "band_gap_with_spin_orbit_eV": null}, "ground_state": {"method": "r²SCAN+rVV10", "program": "dft", "energy_above_hull_meV_per_atom": 7, "band_gap_eV": 0.54, "magnetic_order": "ferromagnetic", "kind_of_order_is_decided_in_this_method": false}, "notes_on_the_results": {"notes": ["Both edges belong to the majority spin.", "HSE06's state is the lower of two that were found with the d or f orbitals filled differently, by 1 meV per atom.", "The remaining notes are on the crystal's structure and ground state.", "The magnetic order is undecided, since the lowest states are too close to rank with confidence."]}, "run_times": {"this_property": ["HSE06 single point with band energies, 2 runs (8 atoms, 45 k-points, bands at 8 k-points, spin-polarised): 7.1 to 8.0 min each on 16 vCPUs (Intel Xeon).", "PBEsol+U single point, with its SCF unconverged (8 atoms, 12 k-points, spin-polarised): 63 s on 4 vCPUs (Intel Xeon).", "PBEsol+U single point, 2 runs (8 atoms, 12 k-points, spin-polarised): 17 s to 2.3 min each on 4 vCPUs (Intel Xeon).", "PBEsol+U search for the lowest filling of the orbitals (8 atoms, 12 k-points, spin-polarised, light settings): 5.4 min on 4 vCPUs (Intel Xeon).", "Together these used 4.6 vCPU-hours."]}}